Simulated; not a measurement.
{"formula": "Mn2PdO6", "space_group": "C2/m", "property": "band gap and magnetic moments under pressure", "method": {"name": "r²SCAN+U+rVV10 (U = 1.7 eV on Mn), from cells of slightly less and more volume with the shape and atoms relaxed, at 0 K", "program": "dft", "known_error": "In our tests of r²SCAN on nine mostly stiff crystals without moments, the gap's dE/d ln V was on average 1.0 eV from the measured one and its dE/dP 7 meV per GPa, though a soft crystal's error per GPa can be many times that, and those tests say nothing of a magnet's slopes."}, "notes": ["Its molecules, chains or layers are only weakly bound to one another, so the modulus, and any slope per GPa, is rough.", "The remaining notes are on the crystal's structure and ground state.", "In our tests on oxides, the gap in r²SCAN with a U missed measured ones by 0.5 eV on average, and was about as often too wide as too narrow.", "r²SCAN+U+rVV10 can choose the wrong magnetic order, or give one to a crystal that really has none."], "caution": "Some of these results are doubtful; see the notes after them.", "values": {"gap_slope_with_pressure_meV_per_GPa": -20.6, "gap_slope_with_log_volume_eV": 0.99, "least_direct_gap_slope_with_log_volume_eV": 1.17, "log_moment_slope_with_log_volume": 0.12, "hydrostatic_bulk_modulus_GPa": 47.9}, "structure": {"cell": {"a": 12.155, "b": 2.918, "c": 5.533, "beta": 98.15}, "sites": [["Mn", "4i", 0.331, 0, 0.6625], ["Pd", "2a", 0, 0, 0], ["O", "4i", 0.1646, 0, 0.1114], ["O", "4i", 0.1748, 0, 0.5642], ["O", "4i", 0.4887, 0, 0.7531]], "relaxed_in": "r²SCAN+U+rVV10 (U = 1.7 eV on Mn)", "starting_structure": "a calculated one from the Alexandria database"}, "ground_state": {"method": "r²SCAN+U+rVV10", "program": "dft", "energy_above_hull_meV_per_atom": 75, "band_gap_eV": 1.85, "magnetic_order": "antiferromagnetic"}, "notes_on_the_results": {"notes": ["With 2% less and more volume (steps of 0.02 in ln V), and the shape and atoms relaxed, in the same magnetic order, the pressure changes by +1.09 and −0.83 GPa, which is a bulk modulus of 47.9 GPa. Each 1% of volume changes a by 0.48%, b by 0.06% and c by 0.59%, and the angles too.", "The r²SCAN+U+rVV10 gap changes by −19 meV when squeezed and by +20 meV when stretched, so dE/d ln V is 0.99 eV and dE/dP is −20.6 meV per GPa.", "The least direct gap changes by −23 meV when squeezed and by +24 meV when stretched, so its dE/d ln V is 1.17 eV and its dE/dP is −24.4 meV per GPa.", "The integral of the spin density's size, which is 0.75 μB per atom, changes by −0.24% when squeezed and by +0.23% when stretched, so d ln m/d ln V is 0.12.", "A slope of under 1 eV in the volume is within the method's error, so even its sign is unsure."]}, "run_times": {"this_property": ["r²SCAN+U+rVV10 relaxation in a fixed cell, 7 runs (18 atoms, 192 k-points, spin-polarised): from 18 s (1 step) to 57 s (4 steps) on 16 vCPUs (AMD EPYC), summing to 4.5 min.", "r²SCAN+U+rVV10 single point with band energies, 3 runs (18 atoms, 192 k-points, bands at 53 k-points, spin-polarised): 18 to 22 s each on 16 vCPUs (AMD EPYC), summing to 60 s.", "Together these used 87 vCPU-minutes."]}}